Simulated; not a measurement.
{"formula": "Ti3CoBe8", "space_group": "R3m", "property": "Bader charges", "method": {"name": "r²SCAN, with Bader's analysis of the density", "program": "our DFT code", "known_error": "In our tests on over 100 crystals, our DFT code's and VASP's mean charges of an element differed by 0.01 e in the median, and by about 0.3 e at most, in perchlorates, where our DFT code's match a calculation with all the electrons."}, "notes": ["Sites are numbered by element in the order of the structure's list, and are given only where an element's atoms differ by 0.05 e or more.", "A Bader charge is not an oxidation state: in a salt it's usually smaller, and in an alloy it also counts how the atoms share the space.", "Our own script averages the atoms' charges, and gives any maximum of the density on a bond between two like atoms of a non-metal or metalloid to those atoms.", "Electrons between the atoms, as in an electride, count as an atom's unless the density has a maximum there.", "The remaining notes are on the crystal's structure and ground state.", "r²SCAN can give a metal moments that are too large, or that the real one lacks, and can choose the wrong order."], "caution": "Some of these results are doubtful; see the notes after them.", "values": {"mean_charges_e": {"Ti": 1.08, "Co": -1.11, "Be": null}, "charges_of_unlike_sites_e": {"Ti1": 1.23, "Ti2": 1.0, "Ti3": 1.02}, "mean_basin_volumes_Å3": {"Ti": 10.7, "Co": 16.4, "Be": 8.3}, "electrons_outside_the_atoms_per_formula_unit": null}, "structure": {"cell": {"a": 4.414, "c": 21.817}, "sites": [["Ti", "3a", 0, 0, 0], ["Ti", "3a", 0, 0, 0.1271], ["Ti", "3a", 0, 0, 0.5052], ["Co", "3a", 0, 0, 0.6271], ["Be", "3a", 0, 0, 0.3139], ["Be", "3a", 0, 0, 0.8157], ["Be", "9b", 0.1662, 0.8338, 0.8999], ["Be", "9b", 0.1672, 0.8328, 0.3958]], "relaxed_in": "r²SCAN", "starting_structure": "a calculated one from the Open Quantum Materials Database"}, "ground_state": {"method": "r²SCAN", "program": "our DFT code", "energy_above_hull_meV_per_atom": 0, "magnetic_order": "ferromagnetic"}, "notes_on_the_results": {"notes": ["The density has maxima away from the nuclei, whose 1.94 electrons per formula unit belong to no atom.", "Some are so faint that a small change of the density could remove them. Be has −0.03 e with them and about −0.27 without, so its charge is not settled.", "The basins leave out 6% of the cell, where the density is under 0.001 electrons per bohr³ or belongs to no atom."]}, "run_times": {"this_property": ["Our DFT code, r²SCAN single point with Bader charges (12 atoms, 864 k-points, spin-polarised): 68 s on 16 vCPUs (Intel Xeon)."]}}